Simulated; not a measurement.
{"material": "amorphous Al₈₀Mg₁₄Sr₆ oxide", "nominal_atomic_percent": {"Al": 33.33, "Mg": 5.83, "O": 58.33, "Sr": 2.5}, "how_its_cells_were_made": "The learned potential PET-MAD-S 1.6 cooled 6 melts of about 102 atoms (starting temperature 3000 to 3800 K) at 67 to 84 K/ps, with its pressure corrected to DFT's, to 45% of their starting temperature, and then to 300 K in a few ps. VASP, in r²SCAN+rVV10 without spin, then relaxed each glass's atoms and volume at 0 K. Springs kept the hot anions from pairing. So fast a quench leaves more disorder than a real glass has, and the composition may really crystallise or unmix.", "cell": "Number 1 of 6. One cell's values scatter about the glass's.", "atoms_in_the_cell": {"Al": 34, "Mg": 6, "O": 59, "Sr": 2}, "structure": {"method": "A learned potential's quench, last relaxed in r²SCAN+rVV10 by our DFT code.", "cubic_cell_side_angstrom": 10.482, "positions_angstrom": {"Al": [[3.25, 4.59, 3.31], [7.77, 1.74, 7.88], [1.47, 8.56, 8.95], [2.0, 9.67, 1.16], [5.61, 3.46, 1.49], [6.95, 8.71, 5.01], [4.9, 9.97, 1.84], [9.29, 5.41, 3.82], [10.1, 1.25, 2.4], [9.5, 4.38, 8.88], [0.99, 3.62, 0.85], [8.23, 2.69, 4.83], [0.43, 6.85, 1.63], [5.23, 0.81, 4.49], [1.03, 9.19, 5.89], [2.53, 1.0, 4.82], [9.69, 9.63, 0.56], [7.05, 0.92, 1.55], [7.89, 6.74, 8.81], [5.7, 3.7, 4.66], [2.89, 1.89, 2.09], [0.9, 3.05, 4.52], [4.44, 5.5, 9.99], [9.21, 0.2, 5.37], [1.56, 5.22, 8.72], [3.49, 7.28, 1.96], [9.52, 8.3, 3.37], [3.32, 2.78, 10.06], [9.95, 6.64, 6.72], [4.17, 5.77, 6.94], [6.36, 9.66, 9.28], [4.75, 1.25, 7.7], [7.33, 5.82, 5.87], [9.02, 9.45, 7.79]], "Mg": [[4.57, 7.73, 4.45], [6.56, 4.14, 8.72], [8.62, 4.09, 1.18], [2.11, 6.24, 5.34], [3.04, 3.27, 6.52], [3.82, 9.27, 6.62]], "O": [[1.45, 6.88, 9.25], [4.11, 1.15, 6.06], [1.55, 2.09, 5.89], [4.65, 4.4, 5.86], [2.55, 5.06, 7.24], [8.6, 1.77, 6.32], [6.29, 7.07, 5.29], [6.02, 10.27, 0.45], [2.01, 9.3, 7.46], [4.39, 2.34, 0.94], [8.41, 3.04, 8.84], [9.02, 7.68, 7.8], [6.98, 8.03, 9.55], [9.59, 8.1, 1.45], [9.02, 1.29, 3.9], [4.39, 6.73, 0.65], [2.45, 9.76, 4.99], [8.92, 6.29, 5.34], [10.45, 6.74, 3.37], [8.63, 0.32, 1.3], [6.11, 2.3, 7.93], [7.8, 8.47, 3.48], [10.39, 5.23, 7.62], [3.27, 0.09, 1.89], [10.25, 9.47, 4.44], [3.31, 6.35, 3.45], [7.32, 4.3, 5.0], [5.37, 9.55, 5.05], [1.26, 1.67, 3.37], [3.41, 2.18, 8.41], [4.74, 8.38, 2.54], [7.47, 5.54, 7.57], [0.8, 7.44, 6.01], [3.7, 7.24, 6.12], [3.0, 4.51, 9.87], [8.0, 9.55, 6.11], [10.19, 9.43, 9.35], [8.52, 5.49, 9.92], [10.05, 2.77, 1.52], [3.77, 1.74, 3.74], [5.06, 5.7, 8.39], [0.41, 5.25, 1.14], [9.78, 3.78, 4.42], [1.94, 2.05, 0.39], [2.31, 9.65, 9.99], [5.8, 4.51, 0.1], [5.96, 0.43, 2.85], [2.42, 3.71, 2.09], [6.42, 2.1, 4.75], [0.48, 10.38, 1.55], [8.15, 5.36, 2.54], [5.06, 10.06, 8.15], [5.01, 4.15, 3.07], [1.89, 7.93, 1.66], [0.59, 3.81, 9.48], [2.11, 4.34, 4.65], [10.27, 10.27, 6.8], [7.82, 0.08, 8.6], [7.14, 2.66, 1.56]], "Sr": [[1.13, 1.08, 8.55], [6.92, 7.11, 1.5]]}}, "density": {"method": "The volume that VASP's r²SCAN+rVV10 gave after the learned potential's quench.", "known_error": "It was 4% from the measured density (root mean square) in 45 oxide glasses and dense films.", "g_per_cm3": 3.15}, "thermal_conductivity": {"method": "Calculated by the harmonic theory of Allen and Feldman, in r²SCAN+rVV10 without spin, by our plane-wave PAW DFT code. That relaxed the cell's atoms again at its volume, to 0.003 eV/Å, and found its force constants by perturbation theory, at 500 eV and Γ. They were interpolated to 4×4×4 wavevectors, with the long-ranged forces of the Born charges. A mode's diffusivity sums its couplings to the others by the heat flux, and we gave that sum's delta function a Gaussian's standard deviation of 1.4 meV, which is four spacings of the lower half of the modes. The modes have Bose–Einstein statistics, and the structure is frozen at every temperature. Anharmonicity, the long free paths of sound waves, any electrons' heat and a film's interfaces are left out.", "known_error": "It usually reads low, and it failed its check on films. For about 55 bulk oxide glasses at room temperature, it gave a median 0.8 of the measured value, and 0.65 to 1.1 for eight in ten. About a quarter of those were measured as diffusivities, which we multiplied by our own heat capacities. For 19 oxide and nitride films the median was 0.8 too, but that range was 0.5 to 1.6, and it predicted the changes between one laboratory's films no better than assuming none. In–Zn and In–Ga–Zn oxides read 0.45 to 0.75, and no oxide of Hf or Zr could be checked. Other temperatures are nearly unchecked, and the cold values can be much lower still, as Si₃N₄'s was at 100 K.", "at_300_k_w_per_m_k": 1.34, "along_x_y_and_z_at_300_k_w_per_m_k": [1.35, 1.42, 1.26], "by_temperature_w_per_m_k": {"100 K": 0.547, "150 K": 0.844, "200 K": 1.06, "250 K": 1.23, "300 K": 1.34, "400 K": 1.49, "500 K": 1.58, "600 K": 1.63}}, "dielectric_response": {"method": "Perturbation theory in r²SCAN+rVV10 by our DFT code, on a shifted 2×2×2 mesh, with the ions' part from the harmonic modes at Γ. One soft mode can dominate that part in a cell.", "known_error": "These weren't themselves checked against measurements. In 356 oxide cells both constants were a median 2% above those of a method in VASP, whose static constant erred by about 25% against measured oxides. That one was 1.6 to 1.8 times too high for five of nine films with much La or Zr, and only 0.4 to 0.6 of the four highest measured constants, those of Nb₂O₅, SrTa₂O₆, LaLuO₃ and a bismuth borate.", "electronic_dielectric_constant": 2.79, "static_dielectric_constant": 8.55, "mean_born_charges_e": {"Al": 2.66, "Mg": 2.06, "O": -1.82, "Sr": 2.47}}, "run_times": ["r²SCAN+rVV10 relaxation, perturbation theory with a field and Allen–Feldman sums in our DFT code (101 atoms): 445 s on 16 vCPUs (AMD EPYC)."]}